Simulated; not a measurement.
{"formula": "Cs2MoO2S2", "space_group": "P2_1/c", "property": "dielectric response", "method": {"name": "r²SCAN perturbation theory for the field, and r²SCAN+rVV10 finite displacements for the vibrations, at 0 K", "program": "dft", "known_error": "In our tests against measurements, in r²SCAN, electronic permittivities under 5, in transition metals' compounds, were typically 10% off (4 crystals), and static ones under 20 were 4% off (85, mostly measured at room temperature)."}, "notes": ["The indices and the reflectance, at normal incidence, hold well below the gap and above the vibrations, and the polarisability is by Clausius and Mossotti's relation. A single permittivity is a mean over directions, and the single index and the reflectance follow from the mean electronic permittivity. The principal indices are listed lowest first, and the birefringence is their spread.", "Tensors have x along a and y in the plane of a and b, and a Born tensor is that of the atom at its site's listed position, with a row for each direction of the field. An element's sites are numbered in the structure's order.", "The listed frequencies are harmonic, at Γ and transverse, with each degenerate set given once. Stability away from Γ wasn't calculated.", "The remaining notes are on the crystal's structure and ground state.", "The gap in r²SCAN+rVV10 is typically 20 to 30% too narrow, by our tests."], "values": {"static_permittivity": 6.14, "electronic_permittivity": 3.27, "ionic_permittivity": 2.86, "refractive_index": 1.81, "principal_refractive_indices": [1.749, 1.771, 1.903], "birefringence": 0.154, "reflectance_below_the_gap": 0.083, "electronic_polarisability_Å3_per_formula_unit": 20.3, "static_permittivity_tensor": [[6.15, 0, 0.19], [0, 5.73, 0], [0.19, 0, 6.53]], "electronic_permittivity_tensor": [[3.16, 0, 0.22], [0, 3.14, 0], [0.22, 0, 3.52]], "born_charges_e": [{"site": "Cs1", "mean": 1.29, "tensor": [[1.36, 0.04, 0.05], [0, 1.47, -0.07], [-0.03, -0.09, 1.05]]}, {"site": "Cs2", "mean": 1.45, "tensor": [[1.46, -0.15, -0.06], [0.06, 1.33, -0.08], [-0.02, 0.03, 1.55]]}, {"site": "Mo", "mean": 2.81, "tensor": [[2.76, 0.07, 0.09], [0.04, 2.82, 0.02], [0.08, 0.22, 2.85]]}, {"site": "O1", "mean": -1.46, "tensor": [[-0.77, -0.61, 0.03], [-0.91, -2.85, 0.41], [0.05, 0.13, -0.75]]}, {"site": "O2", "mean": -1.43, "tensor": [[-2.65, 0.18, 0.72], [0.43, -0.67, -0.17], [0.73, -0.17, -0.96]]}, {"site": "S1", "mean": -1.3, "tensor": [[-1.29, 0.36, -0.6], [0.36, -1.04, 0.39], [-0.71, 0.49, -1.58]]}, {"site": "S2", "mean": -1.36, "tensor": [[-0.86, 0.17, -0.24], [0.08, -1.07, 0.55], [-0.1, 0.76, -2.15]]}], "infrared_active_frequencies_cm-1": [24, 34, 49, 54, 54, 57, 57, 70, 71, 72, 73, 78, 78, 82, 83, 90, 92, 111, 114, 121, 124, 189, 191, 239, 240, 249, 253, 272, 279, 304, 305, 469, 471, 476, 496, 863, 868, 886, 890], "permittivity_that_each_adds": [0.0, 0.05, 0.0, 0.09, 0.01, 0.01, 0.12, 0.01, 0.21, 0.05, 0.54, 0.05, 0.1, 0.29, 0.26, 0.12, 0.21, 0.09, 0.07, 0.18, 0.01, 0.01, 0.01, 0.0, 0.01, 0.0, 0.0, 0.0, 0.01, 0.0, 0.0, 0.03, 0.07, 0.09, 0.0, 0.07, 0.03, 0.04, 0.01], "other_optical_frequencies_cm-1": [31, 33, 40, 40, 42, 49, 50, 52, 54, 55, 61, 68, 71, 74, 81, 81, 86, 86, 93, 93, 106, 116, 130, 130, 190, 192, 236, 239, 247, 248, 275, 281, 311, 314, 472, 474, 474, 482, 863, 865, 893, 901], "highest_polar_longitudinal_frequency_cm-1": 909}, "structure": {"cell": {"a": 7.014, "b": 8.845, "c": 14.189, "beta": 116.24}, "sites": [["Cs", "4e", 0.1563, 0.1953, 0.4495], ["Cs", "4e", 0.3418, 0.52, 0.6968], ["Mo", "4e", 0.2222, 0.7189, 0.4131], ["O", "4e", 0.151, 0.5411, 0.4396], ["O", "4e", 0.408, 0.7088, 0.3626], ["S", "4e", 0.0667, 0.1578, 0.6972], ["S", "4e", 0.366, 0.6544, 0.0638]], "relaxed_in": "r²SCAN+rVV10", "starting_structure": "a calculated one from the Materials Cloud three-dimensional crystals database, as copied in the data set Massive Atomic Diversity"}, "ground_state": {"method": "r²SCAN+rVV10", "program": "dft", "energy_above_hull_meV_per_atom": 7, "magnetic_order": "none"}, "notes_on_the_results": {"notes": ["Of the 2.86 that the ions add to the mean permittivity, 0.54 comes from the vibration at 73 cm⁻¹ (kinetic energy 45% Cs, 29% O and 18% Mo), 0.29 from that at 82 cm⁻¹ (54% S, 26% Cs and 11% O) and 0.26 from that at 83 cm⁻¹ (48% Cs, 30% S, 11% O and 11% Mo). The lowest vibration that adds 0.1 or more is at 57 cm⁻¹ (94% Cs), and adds 0.12. The polar vibrations' mean frequency, weighted by what each adds and taken over inverse squares, is 83 cm⁻¹. That leaves out those under 54 cm⁻¹, which together add only 0.05.", "The lowest optical vibration's kinetic energy is 57% Cs, 21% Mo and 14% S, and the highest one's 89% O and 10% Mo.", "The structure's symmetry forbids piezoelectricity.", "The remaining notes are on the crystal's structure and ground state.", "The crystal lies 7 meV per atom above another structure of this formula, one from the Materials Project in space group C2/c."]}, "run_times": {"this_property": ["r²SCAN+rVV10 finite-difference Γ-point phonons with their ground state (28 atoms, 24 k-points): 5.6 min on 16 vCPUs (AMD EPYC).", "r²SCAN DFPT permittivity and Born charges with their ground state (28 atoms, 24 k-points, further k-points of its own for the field's response): 21 s on 16 vCPUs (AMD EPYC).", "Together these used 95 vCPU-minutes."]}}